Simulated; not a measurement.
{"formula": "Ba3Tm2O5Cl2", "space_group": "I4/mmm", "property": "lattice thermal conductivity", "of": {"temperature_K": 300}, "method": {"name": "harmonic phonons by finite displacements in r²SCAN", "program": "Our DFT code for the forces and phonopy 4.13 for the interpolation, with our own scripts for the force constants and sums", "known_error": "In our tests of r²SCAN, 11 of 136 crystals with a measured structure had an imaginary mode, and in 7 crystals whose lowest mode was at 20i to 73i cm⁻¹, VASP's lay within 9 cm⁻¹ of it."}, "notes": ["Wavevectors q are in the reciprocal axes of the conventional cell.", "Our tests of these vibrations against measurement had no crystal with a partly filled 4f shell in the core.", "The remaining notes are on the crystal's structure and ground state.", "Tm is calculated as trivalent, with its 4f electrons held in the core, so their moment and levels are left out. Its PAW file is pslibrary's, regenerated with an added f projector that was set by agreement with VASP.", "Tm's empty 4f level may really lie below the conduction band, and narrow the gap.", "The gap in r²SCAN is usually too narrow, unless a real 4f level lies inside it."], "structure": {"cell": {"a": 4.365, "c": 24.783}, "sites": [["Ba", "2a", 0, 0, 0], ["Ba", "4e", 0, 0, 0.1609], ["Tm", "4e", 0, 0, 0.4159], ["O", "2b", 0, 0, 0.5], ["O", "8g", 0, 0.5, 0.0949], ["Cl", "4e", 0, 0, 0.2958]], "relaxed_in": "r²SCAN", "starting_structure": "a calculated one from the Open Quantum Materials Database"}, "values": {"conductivity_W_per_m_K": null}, "ground_state": {"method": "r²SCAN", "program": "our DFT code", "energy_above_hull_meV_per_atom": 0, "magnetic_order_without_4f_moments": "none"}, "notes_on_the_results": {"notes": ["No conductivity was calculated, since the Boltzmann equation needs every phonon to be real.", "There are imaginary modes at 1 of the 4 wavevectors that were calculated. The lowest calculated mode is 57i cm⁻¹ at q = (1/2, 1/2, 0). It has 75% of its kinetic energy on O and 19% on Ba. O moves furthest. So the crystal would distort at 0 K, unless zero-point motion prevents it. Heat can make such a structure stable, which harmonic phonons can't show."]}, "run_times": {"this_property": ["Our DFT code, r²SCAN single point, 13 runs (12 atoms, 72 k-points): 15 to 31 s each on 4 vCPUs (AMD EPYC), summing to 5.9 min.", "Our DFT code, r²SCAN single point, 25 runs (24 atoms, 36 k-points): 15 to 27 s each on 16 vCPUs, summing to 8.0 min.", "Our DFT code, r²SCAN DFPT permittivity and Born charges with their ground state (12 atoms, 49 k-points, 128-point k-mesh for the field's response in a reduced basis, 320-point k-mesh for the sum of the electric susceptibility): 90 s on 16 vCPUs (AMD EPYC).", "phonopy, phonon spectrum and thermal properties from given force constants (12 atoms): 3 s on 4 vCPUs (AMD EPYC).", "phonopy, phonon density of states from given force constants (12 atoms): 4 s on 4 vCPUs (Intel Xeon).", "Together these used 2.9 vCPU-hours."]}}